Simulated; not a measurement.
{"title": "On β-ZrF₄(100), TiCl₄ hands one Cl to one Zr atom, and leaves with one of the surface's halogen atoms", "sort": "barrier of a ligand exchange", "process": "A model of a step in thermal atomic layer etching. Materials and reagents are varied systematically, so this pair needn't be a known or workable etch.", "equation": "F* + TiCl₄ → Cl* + TiFCl₃", "notation": "A star marks what is bound to the surface. Each gas is the one written molecule, though some would condense or form dimers, as those of Al and Ga do strongly.", "surface": "β-ZrF₄(100). The reacting atom is one of the top Zr atoms, chosen for its low coordination. It starts with 6 F as neighbours, of which 1 F is terminal. Only paths that hand the ligand to that atom were searched.", "series": [{"series": "On fluorides and fluorinated surfaces, TiCl₄ hands one Cl to a metal atom, and leaves with one of the surface's halogen atoms", "what_changes": "the surface", "here": "β-ZrF₄(100)"}, {"series": "On surfaces of ZrF₄, TiCl₄ hands one Cl to a metal atom, and leaves with one of the surface's halogen atoms", "what_changes": "the face or the site", "here": "β-ZrF₄(100)"}, {"series": "On β-ZrF₄(100), a reagent hands one Cl to one Zr atom, and leaves with one of the surface's halogen atoms", "what_changes": "the reagent", "here": "TiCl₄"}, {"series": "On β-ZrF₄(100), MCl₄ hands one Cl to one Zr atom, and leaves with one of the surface's halogen atoms", "what_changes": "the central atom M", "here": "Ti"}, {"series": "On β-ZrF₄(100), TiCl₄ hands one Cl after another to one Zr atom", "what_changes": "the number that the atom has already", "here": 0}, {"series": "On β-ZrF₄(100), TiL₄ hands one L to one Zr atom, and leaves with one of the surface's halogen atoms", "what_changes": "the ligand L", "here": "Cl"}], "method": {"slab": "The slab was cut from the crystal, at r²SCAN+rVV10's lattice, as a stoichiometric and nonpolar one whose ending the learned potential PET-MAD chose. Both its sides were relaxed in r²SCAN+rVV10 before its lowest atoms were held. For this record DFT relaxed all but the 54 held atoms of the slab's 160 (Zr₃₂F₁₂₈), in a periodic cell of 12.59 by 12.59 Å at 75° (1.54 nm²) that is 32.5 Å high.", "dft": "Plane-wave PAW DFT, with a cutoff of 570 eV (around which the plane waves fade out), the Γ point alone, Gaussian smearing of 0.02 eV and a dipole correction. Each gas is one molecule in a box, at the same cutoff. Structures were converged on r²SCAN+rVV10's own forces, to 0.03 eV/Å unless a doubt says otherwise, by our optimiser, in which a learned potential only chooses the next point. Each energy is then a single point with a search for lower electronic states, magnetic ones included. The values in HSE06-D3(BJ), rev-vdW-DF2, RPBE and ωB97M-V are such single points on r²SCAN+rVV10's structures, and not those methods' own minima or saddles. RPBE has no dispersion term, so can put a state that dispersion binds, as it does a large adsorbed molecule, far too high.", "search": "Paths were searched with the potential PET-MAD (PET-MAD-S 1.6, learned from r²SCAN without spin), with D3(BJ) added. From 60 choices of reacting atoms it relaxed 309 poses with the bonds half made, tried to climb from 50 of them to saddles, and drove the bonds from 30 other starts, and found 37 paths, repeats included. The choices were of these sorts: Ti goes to a terminal F of the same Zr atom; Ti goes to a terminal F that isn't bonded to that Zr atom; Ti goes to a bridging F of the same Zr atom; Ti goes to a bridging F that isn't bonded to that Zr atom. 6 of the lowest paths were then tried in the DFT run that was kept. The record gives one that runs downhill from the gas if there is one, and otherwise the lowest, preferring those without side reactions. Each saddle has a negative curvature in DFT, and was followed down on both sides. A lower path, or another reaction altogether, may exist. Any barrier between the gas and the path's start wasn't searched for in DFT. Where a path's products lie above its saddle, it was ranked mostly by their energy in the potential. The potential also searched for deeper bound states, from about 30 starts in which the ligand had already passed. In r²SCAN+rVV10, none had a rise to the products over 0.1 eV above the path's largest.", "zero_point_terms": "They are harmonic, from the vibrations of 12 atoms at and around the reacting bonds, with all the others held.", "warnings": "The optimiser's points go through the program's interface for dynamics, which can warn of a trajectory's energy whenever the search jumps to an unrelated structure. A real change of electronic state at a given structure shows against its single point, and is then listed as a doubt."}, "known_errors": ["This sort missed our check against the temperatures at which chlorosilanes begin to exchange Cl for F on fluoride powders, which tests only an order. Over 14 cases, the path's highest point over the free reagent in r²SCAN+rVV10 put 16 of 22 like pairs (73%) in the measured order, where the mark was 75% and chance gives 50%. No other reagent or sort of surface was tested. Si(CH₃)₄, which doesn't react, lay above SiCl₄ on 5 of the 5 fluorides that have both values, where the mark was 5 of 6. No single step's measured barrier was found.", "A search with twice the effort and another seed led DFT to a highest saddle or a product over 0.1 eV lower in 8 of 28 repeated cases (by up to 1.19 eV), and to another sort of outcome in 3. On bare oxides alone, it found a lower one in 4 of 7. A finer k-mesh changed 14 cases' energies by 0.003 eV on average (0.4% of their mean size), and by at most 0.01.", "Molecules and crystals passed our check of the changes between like cases, against measured or tabulated enthalpies, which include the vibrations that these energies lack. r²SCAN+rVV10's mean errors, with their shares of the enthalpies' mean size, were 0.17 eV (5%) for 19 sublimations of halides, 0.10 eV (9%) for 13 gaseous dimers and adducts, 0.31 eV (33%) for 9 gas reactions that each exchange two to four F for Cl (half of it from InF₃ alone) and 0.33 eV (35%) for 4 reactions that form gaseous acetylacetonates. In the first two groups its values mostly lie above the enthalpies. On r²SCAN+rVV10's structures the four shares were 4, 8, 50 and 52% in HSE06-D3(BJ); 11, 10, 39 and 46% in rev-vdW-DF2; 43, 42, 41 and 53% in RPBE; 4, 5, 35 and 24% in ωB97M-V.", "Energies are electronic ones, extrapolated to no smearing, with no zero-point, thermal or entropy terms and no spin–orbit coupling. They hold for this slab and coverage, and the slab's size wasn't varied for this case."], "doubts": ["Some of these results are doubtful; see the notes after them."], "reacting_bonds": {"site_and_mechanism": "Ti goes to a terminal F of the same Zr atom", "bonds_to_form": ["Cl165–Zr25", "Ti161–F143"], "bonds_to_break": ["Ti161–Cl165"], "bonds_free_to_break_or_stay": ["F143–Zr25"]}, "outcome": "One saddle was found on the path. The step's largest rise is from the path's start to the products apart.", "values": [{"quantity": "barrier", "definition": "The energy of the saddle less that of the path's start.", "eV": {"r²SCAN+rVV10": 0.45, "HSE06-D3(BJ)": 0.43, "rev-vdW-DF2": 0.37, "RPBE": 0.28, "ωB97M-V": 0.43}, "agreement": "The slab's 4 methods with dispersion span 0.08 eV, or 18% of r²SCAN+rVV10's value.", "zero_point_term_to_add_eV": {"r²SCAN+rVV10": -0.01}}, {"quantity": "saddle's energy from the gas", "definition": "The energy of the saddle less that of the reactants apart. It's negative where the saddle lies below the gas's level.", "eV": {"r²SCAN+rVV10": -0.52, "HSE06-D3(BJ)": -0.49, "rev-vdW-DF2": -0.17, "RPBE": 1.04, "ωB97M-V": -0.51}, "agreement": "The slab's 4 methods with dispersion agree on the sign, and span 0.35 eV, or 67% of r²SCAN+rVV10's value. RPBE, without dispersion, has the opposite sign to r²SCAN+rVV10.", "zero_point_term_to_add_eV": {"r²SCAN+rVV10": 0.03}}, {"quantity": "reverse barrier", "definition": "The energy of the saddle less that of the path's end.", "eV": {"r²SCAN+rVV10": 0.08, "HSE06-D3(BJ)": 0.05, "rev-vdW-DF2": 0.06, "RPBE": 0.03, "ωB97M-V": 0.07}, "agreement": "The slab's 4 methods with dispersion span 0.03 eV.", "zero_point_term_to_add_eV": {"r²SCAN+rVV10": 0.0}}, {"quantity": "largest rise", "definition": "Each method's own largest rise from one state to a later one, between the reactants and the products, among the states that it calculated. In r²SCAN+rVV10 it's from the path's start to the products apart.", "eV": {"r²SCAN+rVV10": 1.01, "HSE06-D3(BJ)": 0.95, "rev-vdW-DF2": 0.61, "RPBE": 1.04, "ωB97M-V": 0.97}, "agreement": "The slab's 4 methods with dispersion span 0.40 eV, or 40% of r²SCAN+rVV10's value.", "zero_point_term_to_add_eV": {"r²SCAN+rVV10": -0.04}}, {"quantity": "adsorption energy", "definition": "The energy of the path's start less that of the reactants apart. It's negative where the gas binds. That state is a chemically bound adduct, with Ti161–F143 formed. Only places near the reacting sites were searched.", "eV": {"r²SCAN+rVV10": -0.97, "HSE06-D3(BJ)": -0.92, "rev-vdW-DF2": -0.54, "RPBE": 0.77, "ωB97M-V": -0.94}, "agreement": "The slab's 4 methods with dispersion agree on the sign, and span 0.43 eV, or 44% of r²SCAN+rVV10's value. RPBE, without dispersion, has the opposite sign to r²SCAN+rVV10.", "zero_point_term_to_add_eV": {"r²SCAN+rVV10": 0.05}}, {"quantity": "reaction energy", "definition": "The energy of the products apart less that of the reactants apart. It's negative where the step releases energy. The surface after was relaxed from this path's end, and may not be in its lowest form.", "eV": {"r²SCAN+rVV10": 0.04, "HSE06-D3(BJ)": 0.04, "rev-vdW-DF2": 0.07, "RPBE": 0.13, "ωB97M-V": 0.03}, "agreement": "The slab's 4 methods with dispersion agree on the sign, and span 0.04 eV. RPBE, without dispersion, has the same sign as r²SCAN+rVV10.", "zero_point_term_to_add_eV": {"r²SCAN+rVV10": 0.0}}, {"quantity": "reaction energy before anything leaves", "definition": "The energy of the path's end less that of the reactants apart.", "eV": {"r²SCAN+rVV10": -0.6, "HSE06-D3(BJ)": -0.54, "rev-vdW-DF2": -0.22, "RPBE": 1.01, "ωB97M-V": -0.58}, "agreement": "The slab's 4 methods with dispersion agree on the sign, and span 0.38 eV, or 63% of r²SCAN+rVV10's value. RPBE, without dispersion, has the opposite sign to r²SCAN+rVV10.", "zero_point_term_to_add_eV": {"r²SCAN+rVV10": 0.04}}, {"quantity": "desorption energy of what leaves", "definition": "The energy of the products apart less that of the path's end. It includes the surface's relaxation afterwards, and no barrier to it was searched for.", "eV": {"r²SCAN+rVV10": 0.64, "HSE06-D3(BJ)": 0.58, "rev-vdW-DF2": 0.29, "RPBE": -0.88, "ωB97M-V": 0.61}, "agreement": "The slab's 4 methods with dispersion agree on the sign, and span 0.35 eV, or 55% of r²SCAN+rVV10's value. RPBE, without dispersion, has the opposite sign to r²SCAN+rVV10.", "zero_point_term_to_add_eV": {"r²SCAN+rVV10": -0.03}}], "rate_constants": {"about": "log₁₀ of rates in s⁻¹ over one saddle at one site, by harmonic transition-state theory. Each takes its method's energies, and r²SCAN+rVV10's quantum vibrations of the atoms that the zero-point terms cover, with those under 50 cm⁻¹ raised to that. The spread is that of the methods with dispersion. It isn't the whole error, since tunnelling, other paths, anharmonic motion and the other atoms' entropy are left out. None is given where a barrier is too low for the theory, or from a molecule that the method binds by under 3kT. They haven't been checked against measurements, and aren't rates of growth or etching.", "tables": [{"of": "From the gas over the saddle. It's for a free site and an ideal gas at 1 Torr, and holds while adsorbed molecules mostly desorb again. None is given where they would mostly fill the site. The products lie above this saddle, so the whole step can be far slower.", "rates": [{"celsius": 150, "log10_per_second": {"r²SCAN+rVV10": null, "HSE06-D3(BJ)": null, "rev-vdW-DF2": 1.1, "RPBE": -13.3, "ωB97M-V": null}}, {"celsius": 250, "log10_per_second": {"r²SCAN+rVV10": 4.3, "HSE06-D3(BJ)": 4.0, "rev-vdW-DF2": 0.9, "RPBE": -10.8, "ωB97M-V": 4.2}, "spread_in_decades": 3.4}, {"celsius": 350, "log10_per_second": {"r²SCAN+rVV10": 3.6, "HSE06-D3(BJ)": 3.4, "rev-vdW-DF2": 0.8, "RPBE": -9.0, "ωB97M-V": 3.6}, "spread_in_decades": 2.8}]}, {"of": "From the path's start over the saddle. The molecule can desorb instead, so this doesn't rank gases by how readily they react. The products lie above this saddle, so the whole step can be far slower.", "rates": [{"celsius": 150, "log10_per_second": {"r²SCAN+rVV10": 7.7, "HSE06-D3(BJ)": 7.9, "rev-vdW-DF2": 8.6, "RPBE": null, "ωB97M-V": 7.9}, "spread_in_decades": 0.9}, {"celsius": 250, "log10_per_second": {"r²SCAN+rVV10": 8.7, "HSE06-D3(BJ)": 8.9, "rev-vdW-DF2": 9.4, "RPBE": null, "ωB97M-V": 8.9}, "spread_in_decades": 0.7}, {"celsius": 350, "log10_per_second": {"r²SCAN+rVV10": 9.4, "HSE06-D3(BJ)": 9.5, "rev-vdW-DF2": 10.0, "RPBE": null, "ωB97M-V": 9.6}, "spread_in_decades": 0.6}]}, {"of": "Backwards from the path's end over the saddle. The molecule can desorb instead, so this doesn't rank gases by how readily they react.", "rates": [{"celsius": 150, "log10_per_second": {"r²SCAN+rVV10": 11.6, "HSE06-D3(BJ)": 11.9, "rev-vdW-DF2": 11.8, "RPBE": null, "ωB97M-V": 11.7}, "spread_in_decades": 0.3}, {"celsius": 250, "log10_per_second": {"r²SCAN+rVV10": 11.8, "HSE06-D3(BJ)": 12.0, "rev-vdW-DF2": 12.0, "RPBE": null, "ωB97M-V": 11.9}, "spread_in_decades": 0.2}, {"celsius": 350, "log10_per_second": {"r²SCAN+rVV10": 11.9, "HSE06-D3(BJ)": 12.1, "rev-vdW-DF2": 12.1, "RPBE": null, "ωB97M-V": 12.0}, "spread_in_decades": 0.2}]}]}, "notes": ["The bond Ti161–F143 is already made at the path's start, so the reagent is chemically bound there, and any barrier to that bond's forming is unknown.", "The first search's path had its top at -0.40 eV from the reactants apart in r²SCAN+rVV10, and a saddle at which none of the step's bonds was clearly changing. So the search was repeated from another seed. This record gives the second path. The first's reaction energy is +0.04 eV."], "states": {"about": "All of these are r²SCAN+rVV10's, unless a key names another method. An atom's number is its place in the cell, and a bonded neighbour is any atom within about 1.3 times the sum of the covalent radii, which at a saddle can be a mere contact. Energies count from the surface before the step, with any arriving gas far away. An imaginary wavenumber is from DFT's curvature along a direction that the optimiser's model gave, so its size is a lower limit. A slab's gap and edges are those of the whole thin slab at its k-points, surface states and underside included, so they aren't the material's own. Where a molecule has no bound empty level, its LUMO is a state of its box. The dipole is the whole cell's, and is positive where its positive end is on top.", "in_order": [{"state": "the surface before the step", "is": "a minimum", "lengths_Å": {"F143–Zr25": 1.87}, "bonded_neighbours_Å": {"Zr25": "F143 1.87, F133 2.02, F110 2.03, F119 2.04, F124 2.05, F116 2.12", "F143": "Zr25 1.87"}, "bader_charges_e": {"Zr25": 2.88, "F143": -0.65}, "gap_eV": {"r²SCAN+rVV10": 5.56, "HSE06-D3(BJ)": 7.06}, "band_edges_from_the_vacuum_eV": {"r²SCAN+rVV10": {"highest_filled": -10.82, "lowest_empty": -5.26}, "HSE06-D3(BJ)": {"highest_filled": -11.98, "lowest_empty": -4.92}}, "dipole_e_Å": 0.01}, {"state": "the arriving gas", "is": "a molecule of TiCl₄", "lengths_Å": {"Ti161–Cl165": 2.17}, "bonded_neighbours_Å": {"Ti161": "Cl162 2.17, Cl165 2.17, Cl164 2.17, Cl163 2.17", "Cl165": "Ti161 2.17"}, "bader_charges_e": {"Ti161": 2.03, "Cl165": -0.51}, "homo_lumo_gap_eV": {"r²SCAN+rVV10": 4.07, "HSE06-D3(BJ)": 5.11}}, {"state": "the path's start", "is": "a minimum", "energy_eV": -0.97, "lengths_Å": {"Cl165–Zr25": 2.48, "Ti161–F143": 2.06, "Ti161–Cl165": 2.65, "F143–Zr25": 2.05}, "bonded_neighbours_Å": {"Zr25": "F119 2.05, F133 2.05, F143 2.05, F110 2.06, F116 2.07, F124 2.11, Cl165 2.48", "F143": "Zr25 2.05, Ti161 2.06", "Ti161": "F143 2.06, F142 2.16, Cl163 2.18, Cl162 2.18, Cl164 2.18, Cl165 2.65", "Cl165": "Zr25 2.48, Ti161 2.65"}, "bader_charges_e": {"Zr25": 2.85, "F143": -0.74, "Ti161": 2.14, "Cl165": -0.61, "sum over the atoms from the gas": 0.13}, "gap_eV": {"r²SCAN+rVV10": 3.18, "HSE06-D3(BJ)": 4.12}, "dipole_e_Å": -0.02, "other_bonds_since_the_reactants": "F142–Ti161 formed"}, {"state": "the saddle", "is": "a saddle", "energy_eV": -0.52, "lengths_Å": {"Cl165–Zr25": 2.35, "Ti161–F143": 1.9, "Ti161–Cl165": 3.76, "F143–Zr25": 2.23}, "angles_deg": {"Ti161–Cl165–Zr25": 76, "F143–Zr25–Cl165": 84, "Cl165–Ti161–F143": 54, "Zr25–F143–Ti161": 145}, "imaginary_wavenumber_per_cm": 66, "bonded_neighbours_Å": {"Zr25": "F119 2.04, F110 2.07, F116 2.08, F133 2.08, F124 2.13, F143 2.23, Cl165 2.35", "F143": "Ti161 1.90, Zr25 2.23", "Ti161": "F143 1.90, Cl164 2.15, Cl162 2.16, Cl163 2.16", "Cl165": "Zr25 2.35"}, "bader_charges_e": {"Zr25": 2.81, "F143": -0.73, "Ti161": 2.12, "Cl165": -0.57}, "gap_eV": {"r²SCAN+rVV10": 3.23, "HSE06-D3(BJ)": 4.31}, "dipole_e_Å": 0.24}, {"state": "the path's end", "is": "a minimum", "energy_eV": -0.6, "lengths_Å": {"Cl165–Zr25": 2.34, "Ti161–F143": 1.98, "Ti161–Cl165": 4.09, "F143–Zr25": 2.15}, "bonded_neighbours_Å": {"Zr25": "F119 2.06, F110 2.07, F133 2.10, F116 2.11, F143 2.15, F124 2.15, Cl165 2.34", "F143": "Ti161 1.98, Zr25 2.15", "Ti161": "F143 1.98, F146 2.10, Cl164 2.15, Cl162 2.18, Cl163 2.19", "Cl165": "Zr25 2.34"}, "bader_charges_e": {"Zr25": 2.81, "F143": -0.74, "Ti161": 2.15, "Cl165": -0.56}, "gap_eV": {"r²SCAN+rVV10": 3.12, "HSE06-D3(BJ)": 4.08}, "dipole_e_Å": 0.07, "other_bonds_since_the_reactants": "F146–Ti161 formed"}, {"state": "the surface after the step", "is": "a minimum", "lengths_Å": {"Cl165–Zr25": 2.32}, "bonded_neighbours_Å": {"Zr25": "F133 2.01, F110 2.03, F119 2.04, F124 2.05, F116 2.12, Cl165 2.32", "Cl165": "Zr25 2.32"}, "bader_charges_e": {"Zr25": 2.79, "Cl165": -0.56}, "gap_eV": {"r²SCAN+rVV10": 4.12, "HSE06-D3(BJ)": 5.16}, "band_edges_from_the_vacuum_eV": {"r²SCAN+rVV10": {"highest_filled": -9.34, "lowest_empty": -5.21}, "HSE06-D3(BJ)": {"highest_filled": -10.03, "lowest_empty": -4.87}}, "dipole_e_Å": 0.05}, {"state": "the leaving gas", "is": "a molecule of TiCl₃F", "lengths_Å": {"Ti161–F143": 1.74}, "bonded_neighbours_Å": {"F143": "Ti161 1.74", "Ti161": "F143 1.74, Cl162 2.18, Cl163 2.18, Cl164 2.18"}, "bader_charges_e": {"F143": -0.59, "Ti161": 2.13}, "homo_lumo_gap_eV": {"r²SCAN+rVV10": 4.17, "HSE06-D3(BJ)": 5.21}}]}, "structures": {"about": "Positions in Å of the reacting groups and the atoms that hold them, with the vacuum along +z. The minima and saddles are r²SCAN+rVV10's. The slab is periodic in its plane, so two bonded atoms may be printed a cell apart.", "the path's start": "Zr25 15.21 11.84 17.89; F110 17.19 11.26 17.79; F116 15.93 12.91 16.27; F119 13.25 11.71 17.32; F124 15.24 10.47 16.28; F133 14.53 13.74 18.26; F142 17.22 9.26 19.29; F143 14.79 10.04 18.77; F146 12.08 7.20 18.92; Ti161 15.54 9.55 20.63; Cl162 16.97 9.60 22.27; Cl163 15.11 7.43 20.37; Cl164 13.69 10.15 21.62; Cl165 15.98 12.13 20.23", "the saddle": "Zr25 15.14 11.85 17.93; F110 17.04 11.06 18.17; F116 16.09 12.94 16.44; F119 13.21 11.49 17.39; F124 15.28 10.46 16.33; F133 14.18 13.69 17.83; F142 17.12 8.49 18.63; F143 14.67 9.86 18.85; F146 12.80 7.68 18.89; Ti161 14.60 8.87 20.46; Cl162 16.31 9.59 21.56; Cl163 14.73 6.75 20.87; Cl164 12.89 9.66 21.52; Cl165 15.36 12.54 20.17", "the path's end": "Zr25 15.14 11.82 17.98; F110 17.04 11.03 18.14; F116 16.08 12.95 16.46; F119 13.21 11.52 17.32; F124 15.30 10.46 16.32; F133 14.19 13.69 17.88; F142 17.13 8.42 18.53; F143 14.59 9.94 18.85; F146 13.12 7.80 18.85; Ti161 14.28 8.69 20.36; Cl162 16.05 9.42 21.38; Cl163 14.39 6.63 21.10; Cl164 12.64 9.61 21.41; Cl165 15.52 12.58 20.16"}, "notes_on_the_results": {"doubts": ["Another proposed path, which might be lower, came to nothing in DFT. The path has a hump, at which no saddle was found.", "In the path's start a ligand has all but passed to the reacting atom, so the adsorption energy includes most of its transfer.", "At the saddle none of the step's own bonds is clearly forming or breaking: each is either well beyond a bond's length or little changed by the unstable mode, in which F146 moves most. So it's either a very loose saddle or that of another motion on the way, such as a group's turning. Values that rest on it are this path's, and a better path may lie lower."]}, "run_times": ["search for a molecule's low forms with the learned potential OrbMol-v2, 2 runs (5 atoms): 14 to 16 s each on 8 vCPUs (AMD EPYC).", "search for the step's paths with the learned potential PET-MAD and D3(BJ), 2 runs (165 atoms): 7,218 to 12,218 s each on 16 vCPUs (AMD EPYC, Intel Xeon).", "r²SCAN+rVV10 relaxation, with the learned potential PET-MAD choosing the steps, 18 runs (160 to 165 atoms): 44 to 1,038 s each on 16 vCPUs (AMD EPYC, Intel Xeon).", "r²SCAN+rVV10 single point, with a search for lower electronic states, 24 runs (160 to 165 atoms): 111 to 271 s each on 16 vCPUs (AMD EPYC).", "r²SCAN+rVV10 relaxation of a molecule in the DFT code, with the learned potential PET-MAD choosing the steps, 4 runs (5 atoms): 20 to 43 s each on 8 vCPUs (AMD EPYC, Intel Xeon).", "r²SCAN+rVV10 single point of a molecule in the DFT code, with a search for lower electronic states, 6 runs (5 atoms): 30 to 56 s each on 8 vCPUs (AMD EPYC).", "r²SCAN+rVV10 search for saddles and their ends in the DFT code, with the learned potential PET-MAD choosing the steps, 2 runs (165 atoms): 3,967 to 16,564 s each on 16 vCPUs (AMD EPYC, Intel Xeon).", "rev-vdW-DF2 single point of a molecule in the DFT code, with a search for lower electronic states, 4 runs (5 atoms): 15 to 27 s each on 8 vCPUs (AMD EPYC).", "RPBE single point of a molecule in the DFT code, with a search for lower electronic states, 4 runs (5 atoms): 8 to 14 s each on 8 vCPUs (AMD EPYC).", "HSE06-D3(BJ) single point of a molecule in the DFT code, with a search for lower electronic states, 2 runs (5 atoms): 21 to 23 s each on 8 vCPUs (AMD EPYC).", "ωB97M-V single point of a molecule in the DFT code, with a search for lower electronic states, 2 runs (5 atoms): 53 to 58 s each on 8 vCPUs (AMD EPYC).", "rev-vdW-DF2 single point, with a search for lower electronic states, 3 runs (160 atoms): 52 to 59 s each on 16 vCPUs (AMD EPYC).", "RPBE single point, with a search for lower electronic states, 3 runs (160 atoms): 42 to 49 s each on 16 vCPUs (AMD EPYC).", "HSE06-D3(BJ) single point, with a search for lower electronic states, 3 runs (160 atoms): 20 to 23 s each on one H200.", "ωB97M-V single point, with a search for lower electronic states, 3 runs (160 atoms): 55 to 68 s each on one H200.", "rev-vdW-DF2 single points on 4 structures in the DFT code, with a search for lower electronic states, 2 runs (165 atoms): 330 to 430 s each on 16 vCPUs (AMD EPYC, Intel Xeon).", "RPBE single points on 4 structures in the DFT code, with a search for lower electronic states, 2 runs (165 atoms): 239 to 347 s each on 16 vCPUs (AMD EPYC).", "HSE06-D3(BJ) single points on 4 structures in the DFT code, with a search for lower electronic states (165 atoms): 94 s on one H200.", "ωB97M-V single points on 4 structures in the DFT code, with a search for lower electronic states, 2 runs (165 atoms): 229 to 260 s each on one H200.", "r²SCAN+rVV10 force constants by finite differences in the DFT code, 10 runs (160 to 165 atoms): 465 to 1,728 s each on 16 vCPUs (AMD EPYC).", "r²SCAN+rVV10 force constants by finite differences in the DFT code, 2 runs (5 atoms): 84 to 97 s each on 8 vCPUs (AMD EPYC).", "HSE06-D3(BJ) single points on 4 structures in the DFT code, with a search for lower electronic states (165 atoms): 91 s on one H100.", "search for bound states with the learned potential PET-MAD and D3(BJ) (165 atoms): 667 s on 16 vCPUs (AMD EPYC).", "search for low forms with the learned potential PET-MAD and D3(BJ) (160 atoms): 1,865 s on 16 vCPUs (Intel Xeon).", "r²SCAN+rVV10 relaxation of a molecule in the DFT code, with the learned potential OrbMol-v2 choosing the steps, 2 runs (5 atoms): 15 to 17 s each on 16 vCPUs (AMD EPYC).", "HSE06-D3(BJ) single point of a molecule in the DFT code, with a search for lower electronic states (5 atoms): 10 s on one H100.", "ωB97M-V single point of a molecule in the DFT code, with a search for lower electronic states, 2 runs (5 atoms): 13 to 16 s each on one H200.", "HSE06-D3(BJ) single point of a molecule in the DFT code, with a search for lower electronic states (5 atoms): 14 s on one H200."]}